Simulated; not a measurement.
{"material": "amorphous Zr₀.₈Mg₀.₂O₁.₈ on monolayer MoS₂", "family": "amorphous insulators on monolayer channels", "design": {"channel": "MoS2", "host": "Zr", "guest": "Mg", "share": 0.2, "nitrogen": 0}, "what": "one periodic stack of amorphous Zr₀.₈Mg₀.₂O₁.₈ and monolayer MoS₂, with two interfaces", "formula": "Mg8Mo12Zr32H8O76S24", "method": "A stack is periodic, with one perfect trigonal prismatic sheet of 12 formula units between the two faces of a film of the insulator. The film was melted and quenched alone by the learned potential PET-MAD, with every mass set to 25 u, and four hydrogens on each face, which extra anions balance (two H₂O in an oxide). Restraints kept it within 21 Å, the anions apart, and each hydrogen on an anion near its face. That potential, with D3's dispersion, laid the sheet on the film and set the stack's height. Then r²SCAN+rVV10 relaxed its atoms for up to about eight steps at Γ, and r²SCAN at one other k-point lined up the sheet and the film's middle by the potentials at their atoms. The insulator's edges are medians over 6 cells of the glass alone, which PET-MAD quenched and r²SCAN relaxed. They are from PBE0 with 1/ε∞ of exact exchange, in one snapshot of PET-MAD's zero-point and 300 K vibrations. The sheet is cut from the 2H crystal, as r²SCAN+rVV10 relaxes that. Its edges are the free sheet's in HSE06, each moved as spin–orbit coupling moves r²SCAN's. The code is our DFT code, but for the crystal, the spin–orbit shifts and the glass's ε∞, which are VASP's.", "check_against_measurements": {"summary": "This method failed its check, against 20 barriers for holes by photoemission on MoS₂ and WS₂ of one or more layers. A change of insulator was 1.31 eV off (root mean square), where 0.5 was allowed and predicting no change gives 1.28. The values were 1.0 eV off, and the worst, one each of TiO₂ and ZnO, 2.5 eV. Three changes of channel on silica were 0.95 eV off, against 0.57. Six conduction edges by internal photoemission were from 0.4 eV too low to 1.4 eV too high. These figures are from before hydrogen was tethered to the anions in the melt. The channel's gap, which the barrier for electrons subtracts, is unchecked, as are the density, the permittivity and the bonds.", "properties": {}}, "caveats": ["The barriers rest on the dipoles of the film's faces, which the potential and the assumed amount of hydrogen set, and the standard errors leave that out. The potential feels no long-range field, and nothing keeps a film unpolarised. So a stack's barriers are for the film's middle, between faces whose own can differ by 2 eV. An insulator that is grown on a sheet may meet it quite differently, and its screening of the sheet's gap isn't included.", "A stack has a gap if r²SCAN gives it over 0.3 eV at its one k-point. The others are averaged in, and the mean is unsound if they are the majority.", "By our own rule, a cell is partly crystallised if its cations' strongest Bragg peak is over half a perfect crystal's. Glassy ones have 0.15 to 0.4 of it, and some lie between.", "The hybrid's gaps of these glasses can miss those of real films by about 2 eV either way. Silica's is 9.9 eV against a measured 8.9 (Afanas'ev and Stesmans, 2000).", "The quick quench leaves defects in some films, such as molecules of water, or silicon with under four anions."], "against_photoemission": "This very pair wasn't compared. In the check's ZrO₂ on monolayer MoS₂, the barrier for holes is 1.51 eV below one group's measured value. In the check's ZrO₂ on multilayer MoS₂, the barrier for holes is 0.23 eV above one group's measured value. Those two groups' measurements conflict by about 1.7 eV, once the calculated change with thickness is allowed for. This design may miss by another amount.", "this_stack": {"electron_barrier_ev": 2.446, "hole_barrier_ev": 1.343, "r2scan_gap_at_one_k_point_ev": 2.034}, "mean_of_all_stacks": {"electron_barrier_ev": 2.257, "hole_barrier_ev": 1.531, "percent_with_a_gap": 100.0}, "partly_crystallised": false, "strongest_bragg_peak_of_the_cations": 0.324, "closest_pair_across_without_hydrogen": {"atoms": "S–Zr", "angstrom": 2.82}, "hydrogens_on_no_anion": 0, "oxygens_with_two_or_more_hydrogens": 1, "quench_ps": 13.8, "structure_from_learned_potential": {"lattice_angstrom": [[11.0, 0.0, 0.0], [-5.5, 9.526, 0.0], [0.0, 0.0, 23.863]], "sites_fractional": [["Mo", 0.1376, 0.6205, 0.0666], ["S", 0.8067, 0.2904, 0.0022], ["S", 0.8048, 0.2866, 0.1326], ["Mo", 0.3054, 0.956, 0.067], ["S", 0.9709, 0.6218, 0.0027], ["S", 0.9735, 0.6217, 0.1331], ["Mo", 0.1352, 0.1187, 0.0693], ["S", 0.8058, 0.7869, 0.0023], ["S", 0.8035, 0.7895, 0.1325], ["Mo", 0.3037, 0.4557, 0.0671], ["S", 0.9741, 0.123, 0.0021], ["S", 0.9694, 0.122, 0.1327], ["Mo", 0.4735, 0.7881, 0.0652], ["S", 0.1381, 0.4552, 0.0017], ["S", 0.1388, 0.4563, 0.1324], ["Mo", 0.4724, 0.2873, 0.0674], ["S", 0.1355, 0.9535, 0.0039], ["S", 0.1394, 0.9541, 0.1339], ["Mo", 0.638, 0.6207, 0.0675], ["S", 0.2997, 0.2829, 0.0047], ["S", 0.3054, 0.2894, 0.1327], ["Mo", 0.8059, 0.9555, 0.0662], ["S", 0.4718, 0.6193, 0.0013], ["S", 0.4714, 0.6229, 0.1319], ["Mo", 0.6392, 0.1217, 0.0664], ["S", 0.3042, 0.7889, 0.0011], ["S", 0.3076, 0.7882, 0.1296], ["Mo", 0.806, 0.4551, 0.0682], ["S", 0.4716, 0.1225, 0.0015], ["S", 0.4729, 0.1213, 0.1323], ["Mo", 0.9715, 0.7875, 0.0686], ["S", 0.6402, 0.4548, 0.0031], ["S", 0.637, 0.4538, 0.1328], ["Mo", 0.9727, 0.2895, 0.0672], ["S", 0.6403, 0.9562, 0.0003], ["S", 0.6393, 0.954, 0.13], ["Zr", 0.0873, 0.3394, 0.7816], ["O", 0.8241, 0.6969, 0.7208], ["O", 0.3606, 0.8735, 0.3524], ["Zr", 0.7511, 0.5992, 0.6399], ["Zr", 0.3811, 0.4319, 0.7014], ["O", 0.9759, 0.2995, 0.2761], ["O", 0.9727, 0.345, 0.4848], ["O", 0.1535, 0.8774, 0.4055], ["O", 0.9271, 0.7401, 0.5891], ["O", 0.8889, 0.1339, 0.7865], ["O", 0.3259, 0.568, 0.4158], ["Zr", 0.4628, 0.1962, 0.7456], ["O", 0.1625, 0.1339, 0.4304], ["O", 0.7661, 0.4263, 0.478], ["O", 0.5516, 0.644, 0.8397], ["Mg", 0.1357, 0.4434, 0.3259], ["O", 0.5297, 0.6581, 0.7091], ["O", 0.6479, 0.8684, 0.5111], ["O", 0.5379, 0.4734, 0.6333], ["O", 0.0042, 0.004, 0.689], ["Zr", 0.33, 0.2452, 0.3692], ["Zr", 0.7552, 0.2964, 0.6427], ["O", 0.2719, 0.0883, 0.3141], ["O", 0.6273, 0.959, 0.3415], ["Zr", 0.465, 0.8284, 0.2885], ["Zr", 0.999, 0.925, 0.4276], ["O", 0.0723, 0.9415, 0.5177], ["O", 0.1397, 0.2711, 0.8511], ["O", 0.4837, 0.434, 0.4128], ["O", 0.758, 0.9672, 0.6848], ["O", 0.0976, 0.6187, 0.5292], ["Zr", 0.3801, 0.9511, 0.4294], ["O", 0.8468, 0.9952, 0.2607], ["Mg", 0.0109, 0.1966, 0.5133], ["O", 0.5795, 0.156, 0.687], ["Mg", 0.3493, 0.878, 0.6637], ["O", 0.7308, 0.4126, 0.3776], ["Zr", 0.8429, 0.8801, 0.7431], ["Zr", 0.4671, 0.6694, 0.475], ["O", 0.7101, 0.7546, 0.6074], ["Mg", 0.1922, 0.0438, 0.6796], ["Zr", 0.6874, 0.5431, 0.4342], ["Zr", 0.9527, 0.142, 0.6576], ["O", 0.2153, 0.0155, 0.8846], ["Zr", 0.8412, 0.8626, 0.5437], ["O", 0.2745, 0.8262, 0.2532], ["O", 0.3853, 0.2406, 0.819], ["O", 0.4007, 0.1465, 0.4322], ["O", 0.6727, 0.8821, 0.7875], ["O", 0.4482, 0.3886, 0.9061], ["Zr", 0.8578, 0.3451, 0.4142], ["O", 0.4746, 0.8727, 0.7231], ["O", 0.7692, 0.611, 0.2459], ["Zr", 0.6765, 0.4363, 0.2998], ["O", 0.8296, 0.1729, 0.3763], ["O", 0.8626, 0.9177, 0.37], ["O", 0.539, 0.4182, 0.7498], ["Zr", 0.538, 0.9679, 0.538], ["O", 0.3892, 0.8034, 0.4803], ["O", 0.2946, 0.5347, 0.5284], ["O", 0.4439, 0.2732, 0.5423], ["O", 0.9936, 0.8221, 0.294], ["O", 0.5668, 0.1165, 0.796], ["O", 0.1859, 0.6965, 0.6337], ["O", 0.7474, 0.4954, 0.834], ["Zr", 0.7191, 0.965, 0.4181], ["O", 0.2495, 0.3588, 0.346], ["Zr", 0.5527, 0.4536, 0.8347], ["O", 0.3406, 0.233, 0.6886], ["O", 0.056, 0.7134, 0.8007], ["O", 0.2384, 0.9508, 0.6248], ["O", 0.3909, 0.8592, 0.8346], ["O", 0.329, 0.9709, 0.5189], ["O", 0.3069, 0.4816, 0.6314], ["Zr", 0.8858, 0.5484, 0.7721], ["O", 0.9712, 0.3664, 0.6049], ["Zr", 0.1873, 0.8884, 0.3171], ["O", 0.6605, 0.1683, 0.5691], ["O", 0.584, 0.7238, 0.287], ["O", 0.8404, 0.2204, 0.6973], ["Zr", 0.4486, 0.5602, 0.3464], ["O", 0.7144, 0.6236, 0.3537], ["Zr", 0.6738, 0.0594, 0.7456], ["O", 0.5585, 0.5591, 0.5113], ["Zr", 0.4673, 0.7215, 0.7736], ["O", 0.801, 0.463, 0.6939], ["O", 0.981, 0.4373, 0.7843], ["O", 0.0387, 0.4879, 0.3865], ["Mg", 0.9085, 0.4523, 0.5355], ["O", 0.2782, 0.9988, 0.7449], ["O", 0.4824, 0.39, 0.306], ["Mg", 0.5889, 0.8047, 0.6504], ["O", 0.5966, 0.0509, 0.4512], ["O", 0.2052, 0.2548, 0.5398], ["Zr", 0.1701, 0.5338, 0.5955], ["O", 0.8356, 0.7444, 0.4688], ["Zr", 0.2709, 0.1262, 0.5018], ["O", 0.7005, 0.2768, 0.2776], ["O", 0.3062, 0.5047, 0.7711], ["O", 0.5906, 0.7457, 0.4064], ["O", 0.5872, 0.9913, 0.2405], ["O", 0.8948, 0.0184, 0.4709], ["Zr", 0.7519, 0.1254, 0.2884], ["O", 0.7606, 0.4474, 0.5883], ["Zr", 0.2677, 0.2183, 0.8866], ["O", 0.4757, 0.8603, 0.6071], ["Zr", 0.1517, 0.9143, 0.8127], ["O", 0.9198, 0.0639, 0.5796], ["Mg", 0.6256, 0.3074, 0.5321], ["O", 0.1266, 0.2912, 0.705], ["Zr", 0.1313, 0.8108, 0.5671], ["Mg", 0.1555, 0.5271, 0.4587], ["Zr", 0.7958, 0.7946, 0.2992], ["O", 0.3202, 0.6107, 0.3026], ["Zr", 0.4007, 0.4266, 0.5642], ["O", 0.9861, 0.9342, 0.8026], ["H", 0.258, 0.8229, 0.2135], ["H", 0.9937, 0.3261, 0.2372], ["H", 0.9473, 0.0564, 0.2598], ["H", 0.8552, 0.6373, 0.2261], ["H", 0.4578, 0.961, 0.824], ["H", 0.6342, 0.7253, 0.854], ["H", 0.8917, 0.0889, 0.8209], ["H", 0.3915, 0.8562, 0.8751]]}, "structure_after_r2scan": {"lattice_angstrom": [[11.0, 0.0, 0.0], [-5.5, 9.526, 0.0], [0.0, 0.0, 23.863]], "sites_fractional": [["Mo", 0.1129, 0.5568, 0.0677], ["S", 0.7798, 0.2239, 0.0025], ["S", 0.7805, 0.222, 0.1336], ["Mo", 0.2797, 0.8906, 0.0681], ["S", 0.9455, 0.556, 0.0027], ["S", 0.9471, 0.5569, 0.1339], ["Mo", 0.1116, 0.0547, 0.0677], ["S", 0.7796, 0.722, 0.0015], ["S", 0.7789, 0.726, 0.1319], ["Mo", 0.2802, 0.3917, 0.0677], ["S", 0.9478, 0.0579, 0.0011], ["S", 0.9456, 0.0559, 0.1323], ["Mo", 0.4473, 0.7237, 0.0675], ["S", 0.1135, 0.3912, 0.0019], ["S", 0.1132, 0.3904, 0.1331], ["Mo", 0.4475, 0.2236, 0.0676], ["S", 0.1119, 0.8877, 0.0028], ["S", 0.112, 0.8895, 0.1339], ["Mo", 0.6125, 0.5566, 0.0676], ["S", 0.2776, 0.2217, 0.0036], ["S", 0.2795, 0.2233, 0.1329], ["Mo", 0.7799, 0.8907, 0.066], ["S", 0.4468, 0.5582, 0.0024], ["S", 0.4467, 0.5571, 0.1335], ["Mo", 0.6133, 0.0563, 0.0679], ["S", 0.2799, 0.7243, 0.0022], ["S", 0.2805, 0.7227, 0.1328], ["Mo", 0.7801, 0.3899, 0.0687], ["S", 0.4464, 0.0562, 0.0022], ["S", 0.4478, 0.0581, 0.1335], ["Mo", 0.9459, 0.7227, 0.0681], ["S", 0.6153, 0.3904, 0.0029], ["S", 0.6127, 0.3905, 0.1337], ["Mo", 0.9472, 0.2237, 0.0673], ["S", 0.6122, 0.8904, 0.0013], ["S", 0.6149, 0.8896, 0.1323], ["Zr", 0.0909, 0.3573, 0.782], ["O", 0.8275, 0.7153, 0.7204], ["O", 0.3656, 0.8881, 0.3518], ["Zr", 0.7567, 0.6173, 0.6393], ["Zr", 0.3835, 0.4481, 0.7011], ["O", 0.9871, 0.3208, 0.2761], ["O", 0.9817, 0.3661, 0.4847], ["O", 0.1618, 0.897, 0.4035], ["O", 0.9344, 0.7593, 0.5891], ["O", 0.8936, 0.1463, 0.7849], ["O", 0.3365, 0.5847, 0.4155], ["Zr", 0.4692, 0.215, 0.7447], ["O", 0.1708, 0.1525, 0.43], ["O", 0.7732, 0.4437, 0.4774], ["O", 0.5516, 0.6572, 0.8402], ["Mg", 0.148, 0.4648, 0.3256], ["O", 0.5293, 0.6742, 0.7085], ["O", 0.6544, 0.8879, 0.5103], ["O", 0.5428, 0.4933, 0.6338], ["O", 0.0094, 0.0209, 0.689], ["Zr", 0.3386, 0.2643, 0.3692], ["Zr", 0.7613, 0.3144, 0.6422], ["O", 0.2789, 0.1068, 0.3135], ["O", 0.6358, 0.9808, 0.341], ["Zr", 0.4763, 0.8487, 0.2882], ["Zr", 0.0089, 0.9446, 0.4274], ["O", 0.0807, 0.9595, 0.5167], ["O", 0.1389, 0.2844, 0.8513], ["O", 0.4926, 0.4506, 0.4123], ["O", 0.7631, 0.9829, 0.6853], ["O", 0.1049, 0.6388, 0.5296], ["Zr", 0.3859, 0.9677, 0.4287], ["O", 0.8613, 0.0157, 0.2616], ["Mg", 0.0177, 0.2156, 0.5129], ["O", 0.5846, 0.1727, 0.6868], ["Mg", 0.3566, 0.897, 0.6637], ["O", 0.7477, 0.4396, 0.3768], ["Zr", 0.8515, 0.8995, 0.7445], ["Zr", 0.4766, 0.6896, 0.4746], ["O", 0.7155, 0.7718, 0.6065], ["Mg", 0.1975, 0.0607, 0.68], ["Zr", 0.6968, 0.5626, 0.4344], ["Zr", 0.9574, 0.1582, 0.6579], ["O", 0.2135, 0.0245, 0.8868], ["Zr", 0.8479, 0.8807, 0.5433], ["O", 0.2979, 0.861, 0.2482], ["O", 0.3861, 0.2517, 0.8192], ["O", 0.4082, 0.164, 0.4321], ["O", 0.6766, 0.8959, 0.788], ["O", 0.4441, 0.3957, 0.9081], ["Zr", 0.87, 0.367, 0.4133], ["O", 0.4797, 0.8913, 0.7239], ["O", 0.7847, 0.6277, 0.2459], ["Zr", 0.6861, 0.4541, 0.2993], ["O", 0.84, 0.1923, 0.377], ["O", 0.8712, 0.9359, 0.3702], ["O", 0.5406, 0.4345, 0.7515], ["Zr", 0.5416, 0.9857, 0.5376], ["O", 0.3931, 0.8193, 0.4793], ["O", 0.3054, 0.5572, 0.5287], ["O", 0.4511, 0.2921, 0.5426], ["O", 0.0015, 0.8348, 0.2942], ["O", 0.573, 0.1354, 0.7956], ["O", 0.1932, 0.7144, 0.6343], ["O", 0.7472, 0.5119, 0.8352], ["Zr", 0.7275, 0.9854, 0.4183], ["O", 0.2599, 0.3789, 0.3454], ["Zr", 0.5517, 0.4662, 0.8367], ["O", 0.3468, 0.2505, 0.6879], ["O", 0.0594, 0.7278, 0.7979], ["O", 0.2451, 0.9698, 0.6246], ["O", 0.3848, 0.8853, 0.8336], ["O", 0.3381, 0.9899, 0.5188], ["O", 0.3078, 0.4937, 0.631], ["Zr", 0.8844, 0.5625, 0.7723], ["O", 0.9763, 0.3863, 0.605], ["Zr", 0.1991, 0.9081, 0.3149], ["O", 0.6657, 0.1852, 0.5688], ["O", 0.5949, 0.7434, 0.2856], ["O", 0.845, 0.2369, 0.697], ["Zr", 0.4605, 0.5794, 0.3462], ["O", 0.7161, 0.6411, 0.3536], ["Zr", 0.6785, 0.0761, 0.7452], ["O", 0.5669, 0.5775, 0.5103], ["Zr", 0.4703, 0.7376, 0.7733], ["O", 0.801, 0.4781, 0.6943], ["O", 0.9792, 0.4506, 0.7841], ["O", 0.0515, 0.5096, 0.3862], ["Mg", 0.9156, 0.4718, 0.5352], ["O", 0.2854, 0.0161, 0.7444], ["O", 0.4919, 0.4074, 0.3057], ["Mg", 0.5959, 0.8215, 0.6497], ["O", 0.6018, 0.0673, 0.4506], ["O", 0.2127, 0.2741, 0.5389], ["Zr", 0.1766, 0.5525, 0.5953], ["O", 0.8428, 0.7631, 0.4681], ["Zr", 0.2793, 0.1454, 0.5019], ["O", 0.7108, 0.2946, 0.2783], ["O", 0.3088, 0.5213, 0.7717], ["O", 0.5981, 0.7671, 0.4054], ["O", 0.6036, 0.0107, 0.2386], ["O", 0.9027, 0.0369, 0.4707], ["Zr", 0.7638, 0.1445, 0.2877], ["O", 0.7658, 0.4652, 0.5877], ["Zr", 0.2649, 0.2263, 0.8856], ["O", 0.4825, 0.8784, 0.607], ["Zr", 0.1624, 0.9274, 0.8127], ["O", 0.9269, 0.0811, 0.5798], ["Mg", 0.6317, 0.3239, 0.5312], ["O", 0.1313, 0.3079, 0.706], ["Zr", 0.1381, 0.8296, 0.5671], ["Mg", 0.1674, 0.549, 0.4584], ["Zr", 0.8043, 0.8131, 0.3003], ["O", 0.3322, 0.6328, 0.3023], ["Zr", 0.4085, 0.4459, 0.5637], ["O", 0.9992, 0.953, 0.8021], ["H", 0.3262, 0.9153, 0.2141], ["H", 0.0064, 0.3489, 0.2373], ["H", 0.962, 0.0781, 0.262], ["H", 0.8838, 0.6672, 0.2383], ["H", 0.4587, 0.9854, 0.8222], ["H", 0.6353, 0.7403, 0.853], ["H", 0.8958, 0.1053, 0.8205], ["H", 0.3881, 0.8853, 0.8741]]}, "definitions": "The barrier for holes is the channel's valence edge less the insulator's, and that for electrons is the insulator's conduction edge less the channel's. By our own rule, the glass's valence edge passes over one filled level for every 20 anions, which in oxides usually puts it 0.2 to 0.7 eV under the highest, and with nitrogen can put it further. Its conduction edge passes over up to as many empty levels that are spread over fewer than ten atoms.", "run_times": ["r²SCAN and HSE06 on the channel in our DFT code, 2 runs (3 to 12 atoms): 8 to 30 s each on 16 vCPUs (AMD EPYC, Intel Xeon).", "melt, quench and vibrations of the glass with PET-MAD, 6 runs (98 atoms): 1,348 to 2,539 s each on 4 vCPUs (AMD EPYC).", "r²SCAN relaxation of the glass in our DFT code, 6 runs (98 atoms): 128 to 372 s each on 16 vCPUs (AMD EPYC, Intel Xeon).", "levels of the glass in our DFT code, once with HSE06 and twice with dielectric-dependent PBE0, 6 runs (98 atoms): 221 to 658 s each on 16 vCPUs (AMD EPYC, Intel Xeon).", "melt and quench of the film with PET-MAD, 16 runs (124 atoms): 1,217 to 3,455 s each on 4 vCPUs (AMD EPYC, Intel Xeon).", "relaxation of the sheet on the film with PET-MAD and D3, 16 runs (160 atoms): 345 to 771 s each on 4 vCPUs (AMD EPYC, Intel Xeon).", "r²SCAN+rVV10 relaxation of the stack in our DFT code, 16 runs (160 atoms): 58 to 186 s each on 16 vCPUs (AMD EPYC, Intel Xeon)."]}